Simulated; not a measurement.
{"property": "migration barrier of a dopant or an impurity", "host": "BN", "host_structure": "zinc-blende", "guest": "O", "defect": "interstitial O", "charge": 0, "unpaired_electrons": 0, "choice_of_charge": "A rough first look in r²SCAN tried the charges +2, 0 and −2, and set aside +2, for which it had no lowest form that held its carriers. This one was taken as the lowest of the rest over part of the gap. It needn't be the stable one at a given Fermi level.", "definition": "The highest point of the lowest path that was found on which the guest can travel without end in at least one direction, counted from the defect's lowest form (a form is a relaxed local minimum), at a fixed charge and spin. As for diffusion in equilibrium, the path needn't pass through that form, though a guest that starts there has to get out of it first. The guest may take a host atom's site while that atom stays beside it (within 3.3 Å for the lowest form, unless the path has a lower one, and about 4.7 Å on the way, or 0.3 Å more in the larger cell). It leaves out the energy to form the defect, and any trapping at others.", "method": "Plane-wave PAW DFT in our DFT code, on the host's r²SCAN lattice, with the supercell fixed and all atoms free. Forms were relaxed from many starts and joined by climbing-image elastic bands, in r²SCAN at 420 eV, in 128 sites with one mean-value k-point. The search then went on from its low forms and hops in 432 sites with the Γ point. In all it took 106 relaxations and 90 bands in r²SCAN. r²SCAN's barrier is from single points on the deciding structures, at 520 eV with one mean-value k-point. HSE06's adds to each of those the change from r²SCAN to HSE06 in the 128-site cell, where both relaxed the forms and the bands. HSE06 had no search of its own. The barrier has no spin polarisation. Single points at 420 eV, with the searches' k-points, then tested the lowest form and the highest saddle against r²SCAN's triplet and, if that lay under 2.5 eV above, against a start with opposite spins. Warnings about magnetism can come from those. There is no zero-point, thermal, spin–orbit or added dispersion term.", "known_errors": "Against measured barriers of interstitials, r²SCAN missed 13 in covalent semiconductors, mostly silicon, by 0.11 eV on average (at worst 0.75 too low); 5 of H, Li and He in TiO₂, SnO₂ and In₂O₃ by 0.42 eV on average (at worst 1.15 too low); and 10 loosely measured ones, most in nitrides, by 0.43 eV on average (at worst 1.15 too low). HSE06 did about as well. None was of a halogen or in HfO₂, ZrO₂ or Al₂O₃, and a measured barrier can include trapping or be along a harder direction. The search can miss a lower form or path. A second one, with other random starts and twice the effort, moved 3 of 97 barriers by over 0.1 eV. VASP, on the same structures, came within 0.02 eV of 18 r²SCAN barriers of closed-shell defects in hosts with a gap, on average, and 0.11 at worst.", "migration_barrier_eV": {"r2SCAN": 2.12, "HSE06": 2.49}, "r2SCAN_barrier_is_for_travel": "in all three dimensions", "directions": {"about": "These are r²SCAN's as relaxed, and those by extent count from form A. Directions and planes are in the conventional cell, and stand for their equivalents, which together may span more dimensions than one path does. All but the lowest had a lighter search, and so are upper bounds.", "r2SCAN_barriers_by_extent_of_travel_eV": {"in all three dimensions": 2.13}}, "path": {"about": "Structures and energies here are r²SCAN's as relaxed, before the final single points, and energies count from form A. A letter stands for all of a form's copies by symmetry, and a hop may be taken either way. Up to five of the lowest forms are listed, with those on the path. Other atoms than those named may lie well off their sites.", "forms": {"A": {"r2SCAN_energy_eV": 0.0, "is": "O 0.7 Å from a site of N. Nearest to the guest are 1 N at 1.31 Å and 2 B at 1.44 Å."}, "B": {"r2SCAN_energy_eV": 0.23, "is": "O 0.9 Å from a site of N. Nearest to the guest are 1 B at 1.31 Å, 1 N at 1.31 Å, 1 N at 1.92 Å and 2 B at 1.97 Å."}, "C": {"r2SCAN_energy_eV": 1.69, "is": "O on a site of N, with a displaced N atom 3.1 Å from it. Nearest to the guest are 3 B at 1.53 to 1.56 Å."}, "D": {"r2SCAN_energy_eV": 1.74, "is": "O on a site of N, with a displaced N atom 2.3 Å from it. Nearest to the guest are 3 B at 1.51 to 1.62 Å and 1 B at 1.90 Å."}}, "hops": [{"hop": 1, "between": ["B", "A"], "largest_moves": "O by 0.6 Å", "r2SCAN_energies_along_it_eV": [0.23, 0.29, 0.36, 0.18, 0.0]}, {"hop": 2, "between": ["B", "B"], "largest_moves": "O by 1.4 Å", "r2SCAN_energies_along_it_eV": [0.23, 0.31, 0.35, 2.13, 0.97, 0.23], "is_the_highest": true}], "a_sequence_of_hops_that_repeats": [1, 2, 1], "at_the_highest_saddle": "Nearest to the guest are 1 B at 1.29 Å and 2 N at 1.66 Å."}, "r2SCAN_as_relaxed_by_sites_in_the_supercell_eV": {"128": 1.9, "432": 2.13, "128, for the larger cell's form and saddle": 2.14}, "structures": {"about": "The cells are the host's r²SCAN ones. The atoms are those within 4.5 Å of the guest, in Å from it, as r²SCAN relaxed them. The saddle needn't lie beside the lowest form.", "space_group": "F-43m (216)", "conventional_cell_ang": [[3.61, 0.0, 0.0], [0.0, 3.61, 0.0], [0.0, 0.0, 3.61]], "supercell_ang": [[0.0, 10.829, 10.829], [10.829, 0.0, 10.829], [10.829, 10.829, 0.0]], "lowest_form": ["O 0.00 0.00 0.00", "N 0.00 0.00 -1.31", "B 0.97 0.97 0.43", "B -0.97 -0.97 0.43", "N 0.01 1.86 1.20", "N -1.86 -0.01 1.20", "N 1.86 0.01 1.20", "N -0.01 -1.87 1.20", "B -0.94 0.94 -1.81", "B 0.94 -0.94 -1.81", "B -0.92 0.92 2.07", "B 0.92 -0.92 2.07", "N 1.76 1.76 -0.68", "N -1.76 -1.76 -0.68", "N -1.77 1.77 -0.72", "N 1.77 -1.77 -0.72", "B -0.89 2.70 0.21", "B -2.70 0.89 0.21", "B 2.70 -0.89 0.21", "B 0.89 -2.70 0.21", "N 0.00 0.00 2.94", "N -0.01 1.87 -2.61", "N -1.87 0.01 -2.61", "N 1.87 -0.01 -2.61", "N 0.01 -1.87 -2.61", "B 0.88 2.69 -1.62", "B -2.69 -0.88 -1.62", "B 2.69 0.88 -1.62", "B -0.88 -2.69 -1.62", "B 0.91 2.74 2.06", "B -2.75 -0.91 2.06", "B 2.75 0.91 2.06", "B -0.91 -2.75 2.06", "N 0.00 3.60 -0.70", "N -3.60 0.00 -0.70", "N 3.60 0.00 -0.70", "N 0.00 -3.60 -0.70", "B 0.92 0.92 -3.47", "B -0.92 -0.92 -3.47", "B 2.70 2.70 0.21", "B -2.70 -2.70 0.21", "N -1.81 1.81 2.94", "N 1.81 -1.81 2.94", "N 1.82 1.82 2.94", "N -1.82 -1.82 2.94", "B 0.91 0.91 3.84", "B -0.91 -0.91 3.84", "B -2.70 2.70 -1.61", "B 2.70 -2.70 -1.61", "N -1.80 3.60 1.10", "N -3.60 1.80 1.10", "N 3.60 -1.80 1.10", "N 1.80 -3.60 1.10", "N 1.81 3.61 1.11", "N -3.61 -1.81 1.11", "N 3.61 1.81 1.11", "N -1.81 -3.61 1.11", "B -2.71 2.71 2.01", "B 2.71 -2.71 2.01", "N 0.00 0.00 -4.35"], "highest_saddle": ["O 0.00 0.00 0.00", "B 1.29 0.00 0.00", "N -0.21 -1.16 -1.16", "N -0.21 1.16 1.16", "B -1.00 1.87 0.06", "B -1.00 0.06 1.87", "B -1.00 -0.06 -1.87", "B -1.00 -1.87 -0.06", "N -1.88 -0.90 0.90", "N -1.88 0.90 -0.90", "N 1.89 -0.92 0.92", "N 1.89 0.92 -0.92", "B 0.85 -1.79 1.79", "B 0.85 1.79 -1.79", "B -2.76 0.00 0.00", "B 0.86 1.87 1.87", "B 0.86 -1.87 -1.87", "N -0.04 -0.88 2.69", "N -0.04 -2.69 0.88", "N -0.04 2.69 -0.88", "N -0.04 0.88 -2.70", "B 2.73 0.02 1.84", "B 2.73 1.84 0.02", "B 2.73 -1.84 -0.02", "B 2.73 -0.02 -1.84", "N 1.77 0.91 2.72", "N 1.77 2.72 0.91", "N 1.77 -2.72 -0.91", "N 1.77 -0.91 -2.72", "N -1.91 2.76 0.92", "N -1.91 0.92 2.76", "N -1.91 -2.76 -0.92", "N -1.91 -0.92 -2.76", "B 0.86 -3.61 -0.01", "B 0.86 3.61 0.01", "B 0.86 0.01 3.61", "B 0.86 -0.01 -3.61", "B -2.76 -1.80 1.80", "B -2.76 1.80 -1.80", "B -2.79 1.82 1.82", "B -2.79 -1.82 -1.82", "N 3.60 0.92 0.92", "N 3.60 -0.92 -0.92", "N -3.67 0.91 0.91", "N -3.67 -0.91 -0.91", "N -0.05 2.77 2.77", "N -0.05 -2.77 -2.77", "B -0.95 -1.80 3.60", "B -0.95 3.60 -1.80", "B -0.95 -3.60 1.80", "B -0.95 1.80 -3.60", "B -0.96 1.83 3.64", "B -0.96 3.64 1.83", "B -0.96 -3.64 -1.83", "B -0.96 -1.83 -3.64", "N 1.76 -2.70 2.70", "N 1.76 2.70 -2.70", "N -1.85 -2.70 2.70", "N -1.85 2.70 -2.70", "B 4.49 0.00 0.00"]}, "warnings_in_any_run_including_those_set_aside": {"cutoff_below_recommended": "The cutoff of 420 eV is below the recommended 500 eV.", "lost_moment": "An atom or the cell lost its initial magnetic moment.", "neb_end_point": "The first end point is at least 0.039 eV higher than another geometry on the same side of the energy maximum, so the barrier from this end point is underestimated."}, "run_times": ["a first look at one charge, with several r²SCAN relaxations side by side, in our DFT code (129 atoms): 196 s on 16 vCPUs (AMD EPYC).", "a stretch of the search, which is many r²SCAN relaxations and elastic bands, in our DFT code, 2 runs (129 to 433 atoms): 2,906 to 5,095 s each on 16 vCPUs (AMD EPYC).", "r²SCAN single point, in our DFT code, 2 runs (129 atoms): 11 to 15 s each on 16 vCPUs (AMD EPYC).", "r²SCAN single point, at the higher cutoff and on the finer mesh, in our DFT code, 2 runs (433 atoms): 59 to 66 s each on 16 vCPUs (AMD EPYC).", "relaxations in r²SCAN and then in HSE06, in our DFT code (129 atoms): 62 s on 16 vCPUs (AMD EPYC).", "elastic bands in r²SCAN and then in HSE06, with their ends' relaxations, in our DFT code (129 atoms): 348 s on 16 vCPUs (AMD EPYC).", "HSE06 single point, in our DFT code (129 atoms): 32 s on 16 vCPUs (AMD EPYC).", "r²SCAN single points that test a closed shell against spin-polarised states, in our DFT code, 3 runs (129 to 433 atoms): 38 to 161 s each on 16 vCPUs (AMD EPYC)."]}